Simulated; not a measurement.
{"formula": "Ti2O3", "space_group": "R-3c", "property": "relaxed structure and ground state", "method": {"name": "r²SCAN", "program": "dft", "in_general": "The crystal is relaxed with density functional theory in a plane-wave PAW code, using r²SCAN, a meta-GGA functional, with spin. DFT starts from a learned potential's guess (PET-MAD or PET-OMat) where that lies near the starting structure, and from the starting structure too where the guess goes far. A few collinear magnetic orders are tried wherever a moment survives, and the relaxation keeps the starting symmetry unless such an order lowers it. All this is at 0 K, for perfectly ordered crystals, without zero-point energy, spin–orbit coupling, a Hubbard U or long-range dispersion forces."}, "structure": {"cell": {"a": 5.097, "c": 13.752}, "sites": [["Ti", "12c", 0, 0, 0.1559], ["O", "18e", 0.3145, 0, 0.25]], "relaxed_in": "r²SCAN", "starting_structure": "a measured one from the Crystallography Open Database", "before_relaxation": {"space_group": "R-3c", "cell": {"a": 5.149, "c": 13.642}, "sites": [["Ti", "12c", 0, 0, 0.155], ["O", "18e", 0.317, 0, 0.25]]}}, "values": {"volume_Å3_per_atom": 10.31, "density_g_per_cm3": 4.63, "formation_energy_eV_per_atom": -3.164, "cohesive_energy_eV_per_atom": 6.74, "band_gap_eV": 0.0, "magnetic_order": "none"}, "measured": ["Measured at an unlisted temperature: a = 5.149 Å and c = 13.642 Å (Zeitschrift für Kristallographie 117, 235, 1962; COD 9008082). The relaxed volume is 1.2% smaller. In the measured cell, the relaxed fractional coordinates put every atom within 0.02 Å of its measured place."], "notes_on_the_results": {"notes": ["Relaxed Ti₂O₃: space group R-3c, 10 atoms in the primitive cell, 10.31 Å³ per atom, 4.63 g/cm³", "Neighbours: Ti has 6 O (3 at 2.01 and 3 at 2.06 Å) [TiO₆ octahedron, angles 85 to 98°]. O has 4 Ti (2 at 2.01 and 2 at 2.06 Å). The shortest Ti–Ti distance is 2.59 Å.", "Formation energy: −3.164 eV per atom, from ω-Ti (space group P6/mmm, lower in r²SCAN than its usual form) and O₂ molecules.", "Cohesive energy: 6.74 eV per atom, from free atoms. The elements' own are Ti 4.68, O 2.84. The calculated values leave out spin–orbit coupling.", "Magnetism: no moments. No lower state came from starting with parallel or opposed spins.", "Band gap (r²SCAN): none, as the valence and conduction bands overlap, by at least 0.36 eV. The density of states at the Fermi level, averaged over about 0.1 eV, is 0.21 per eV per atom."]}, "run_times": {"this_calculation": ["r²SCAN single point, 8 runs (10 atoms): from 2 s (6×6×6 k-mesh, light settings) to 20 s (6×6×6 k-mesh, spin-polarised, light settings) on 4 vCPUs, summing to 1.8 min.", "r²SCAN single point, 2 runs (20 atoms, 108 k-points, spin-polarised, light settings): 10 to 19 s each on 16 vCPUs (AMD EPYC).", "r²SCAN relaxation (10 atoms, 432 k-points, 5 steps): 25 s on 16 vCPUs (AMD EPYC).", "r²SCAN single point with band energies, 2 runs (10 atoms, 448 k-points): 8 s (bands at 247 k-points) and 8 s (bands at 782 k-points) on 16 vCPUs.", "r²SCAN single point with band energies (10 atoms, 448 k-points, bands at 10 k-points): 5 s on 4 vCPUs (AMD EPYC).", "Together these used 26 vCPU-minutes."]}}